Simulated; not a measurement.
{"material": "amorphous Zn₀.₆Ti₀.₄O₁.₄ on Si", "family": "amorphous insulators on silicon, germanium and other cubic channels", "design": {"channel": "Si", "host": "Zn", "guest": "Ti", "share": 0.4, "nitrogen": 0}, "what": "one periodic stack of amorphous Zn₀.₆Ti₀.₄O₁.₄ and Si(001), with two interfaces", "formula": "Ti22Zn33O93Si88", "method": "A stack is periodic, with two abrupt interfaces on Si(001), and has no native oxide, interlayer, hydrogen or fixed charge. The insulator has just enough extra anions to take the electrons of the faces' cut bonds. The insulator was melted and quenched between the faces by the learned potential PET-MAD, with every mass set to 25 u, under restraints that keep the channel whole, its back bonds free of anions, the anions apart and the film unpolarised. Then r²SCAN relaxed it for up to about eight steps at one k-point, with the channel's inner planes held, and lined up the two sides by the potentials at their atoms. The insulator's edges are medians over 6 cells of the glass alone, which PET-MAD quenched and r²SCAN relaxed. They are from PBE0 with 1/ε∞ of exact exchange, in one snapshot of PET-MAD's zero-point and 300 K vibrations. The channel's edges are HSE06's at r²SCAN's lattice, with the valence edge raised as spin–orbit coupling raises r²SCAN's. The code is our DFT code, but for the channel's lattice and spin–orbit shift and the glass's ε∞, which are VASP's.", "check_against_measurements": {"summary": "This method failed its check, against internal photoemission from one group on 12 channels and photoemission from seven groups on silicon. Between channels, a change in the insulator's conduction edge over the channel's valence edge was 0.68 eV off (root mean square), where 0.5 was allowed and predicting no change gives 0.70. A change of insulator was 0.69 eV off for electrons, against 0.64, and 0.87 for holes, against 0.92. Without silica, both were about twice as far off as predicting no change. Against internal photoemission, the conduction edges of insulators other than silica lay 0.5 eV too low on silicon, on average, and 0.5 eV too high on germanium. Barriers for holes were 0.7 eV too high on average, and Al₂O₃'s and HfO₂'s on silicon 0.9 to 2.3 eV too high. Nine of the alloy channels weren't compared, SiGe among them. The channel's gap, which the barrier for electrons subtracts, is unchecked, as are the density, the permittivity and the bonds.", "properties": {}}, "caveats": ["The potential feels no long-range field, and it sets where the ions near the interface end up, and so the interface's dipole. Melting eight pairs again in r²SCAN moved their mean barriers by up to 0.7 eV, and the standard errors leave that out.", "A stack has a gap if r²SCAN gives it over 0.3 eV at its one k-point. The others are averaged in, and the mean is unsound if they are the majority.", "By our own rule, a cell is partly crystallised if its cations' strongest Bragg peak is over half a perfect crystal's. Glassy ones have 0.15 to 0.4 of it, and some lie between.", "The hybrid's gaps of these glasses can miss those of real films by about 2 eV either way. Silica's is 9.9 eV against a measured 8.9 (Afanas'ev and Stesmans, 2000)."], "this_stack": {"electron_barrier_ev": 0.653, "hole_barrier_ev": 3.028, "r2scan_gap_at_one_k_point_ev": 0.658}, "mean_of_all_stacks": {"electron_barrier_ev": 0.514, "hole_barrier_ev": 3.17, "percent_with_a_gap": 100.0}, "partly_crystallised": false, "strongest_bragg_peak_of_the_cations": 0.28, "mean_atom_of_the_channel_faces": {"bonds_to_insulator_anions": 2.0, "bonds_to_insulator_cations": 0.0, "bonds_along_the_face": 0.0, "share_with_under_four_bonds": 0.0}, "largest_force_left_ev_angstrom": 0.079, "quench_ps": 14.7, "structure_from_learned_potential": {"lattice_angstrom": [[10.88, 0.0, 0.0], [0.0, 10.88, 0.0], [0.0, 0.0, 33.023]], "sites_fractional": [["Si", 0.9902, 0.9714, 0.4144], ["Si", 0.2552, 0.2753, 0.4125], ["Si", 0.0173, 0.5284, 0.4122], ["Si", 0.2361, 0.7274, 0.4131], ["Si", 0.5256, 0.0272, 0.418], ["Si", 0.7413, 0.2246, 0.4104], ["Si", 0.484, 0.459, 0.4177], ["Si", 0.7731, 0.7722, 0.4095], ["Si", 0.123, 0.3838, 0.3701], ["Si", 0.3736, 0.1265, 0.3753], ["Si", 0.1314, 0.8705, 0.3713], ["Si", 0.3848, 0.6175, 0.3756], ["Si", 0.6253, 0.3669, 0.3712], ["Si", 0.8853, 0.1177, 0.372], ["Si", 0.6239, 0.8823, 0.3731], ["Si", 0.8766, 0.6289, 0.3692], ["Si", 0.0012, 0.2511, 0.3304], ["Si", 0.2528, 0.002, 0.3314], ["Si", 0.0029, 0.7522, 0.3287], ["Si", 0.2547, 0.5049, 0.3302], ["Si", 0.4968, 0.2464, 0.3301], ["Si", 0.7516, 0.0003, 0.33], ["Si", 0.5013, 0.75, 0.3323], ["Si", 0.7485, 0.4988, 0.3305], ["Si", 0.125, 0.125, 0.2883], ["Si", 0.375, 0.375, 0.2883], ["Si", 0.125, 0.625, 0.2883], ["Si", 0.375, 0.875, 0.2883], ["Si", 0.625, 0.125, 0.2883], ["Si", 0.875, 0.375, 0.2883], ["Si", 0.625, 0.625, 0.2883], ["Si", 0.875, 0.875, 0.2883], ["Si", 0.0, 0.0, 0.2471], ["Si", 0.25, 0.25, 0.2471], ["Si", 0.0, 0.5, 0.2471], ["Si", 0.25, 0.75, 0.2471], ["Si", 0.5, 0.0, 0.2471], ["Si", 0.75, 0.25, 0.2471], ["Si", 0.5, 0.5, 0.2471], ["Si", 0.75, 0.75, 0.2471], ["Si", 0.125, 0.375, 0.2059], ["Si", 0.375, 0.125, 0.2059], ["Si", 0.125, 0.875, 0.2059], ["Si", 0.375, 0.625, 0.2059], ["Si", 0.625, 0.375, 0.2059], ["Si", 0.875, 0.125, 0.2059], ["Si", 0.625, 0.875, 0.2059], ["Si", 0.875, 0.625, 0.2059], ["Si", 0.0, 0.25, 0.1647], ["Si", 0.25, 0.0, 0.1647], ["Si", 0.0, 0.75, 0.1647], ["Si", 0.25, 0.5, 0.1647], ["Si", 0.5, 0.25, 0.1647], ["Si", 0.75, 0.0, 0.1647], ["Si", 0.5, 0.75, 0.1647], ["Si", 0.75, 0.5, 0.1647], ["Si", 0.125, 0.125, 0.1235], ["Si", 0.375, 0.375, 0.1235], ["Si", 0.125, 0.625, 0.1235], ["Si", 0.375, 0.875, 0.1235], ["Si", 0.625, 0.125, 0.1235], ["Si", 0.875, 0.375, 0.1235], ["Si", 0.625, 0.625, 0.1235], ["Si", 0.875, 0.875, 0.1235], ["Si", 0.0009, 0.0004, 0.0826], ["Si", 0.2455, 0.2533, 0.083], ["Si", 0.0014, 0.4995, 0.081], ["Si", 0.2498, 0.7509, 0.0805], ["Si", 0.4985, 0.0011, 0.0834], ["Si", 0.7494, 0.2508, 0.0805], ["Si", 0.5026, 0.5, 0.0811], ["Si", 0.7549, 0.746, 0.0853], ["Si", 0.1276, 0.3781, 0.0388], ["Si", 0.3695, 0.1244, 0.0437], ["Si", 0.1195, 0.8753, 0.0396], ["Si", 0.3841, 0.6332, 0.0394], ["Si", 0.6264, 0.3744, 0.0374], ["Si", 0.8814, 0.1277, 0.0407], ["Si", 0.6315, 0.8737, 0.0475], ["Si", 0.8757, 0.6283, 0.0417], ["Si", 0.0259, 0.2279, 0.9976], ["Si", 0.2322, 0.0169, 0.0008], ["Si", 0.9689, 0.7762, 0.9985], ["Si", 0.2749, 0.4917, 0.0002], ["Si", 0.4658, 0.2688, 0.0018], ["Si", 0.7631, 0.9831, 0.006], ["Si", 0.5412, 0.7398, 0.0009], ["Si", 0.7392, 0.5235, 0.999], ["O", 0.1615, 0.2351, 0.4491], ["Zn", 0.9469, 0.6766, 0.7116], ["Ti", 0.8103, 0.8745, 0.7804], ["O", 0.1178, 0.6983, 0.6946], ["Ti", 0.7143, 0.9866, 0.5526], ["O", 0.2309, 0.7469, 0.5491], ["O", 0.5078, 0.0547, 0.8941], ["O", 0.0702, 0.1145, 0.7579], ["Zn", 0.6759, 0.9976, 0.7066], ["O", 0.2403, 0.9444, 0.6159], ["O", 0.5692, 0.5431, 0.8642], ["O", 0.6387, 0.2685, 0.8219], ["O", 0.4207, 0.7303, 0.7596], ["O", 0.7113, 0.0043, 0.8197], ["Ti", 0.4067, 0.684, 0.6553], ["Zn", 0.0626, 0.2802, 0.6407], ["O", 0.3722, 0.3795, 0.9887], ["O", 0.0347, 0.8232, 0.6277], ["Zn", 0.9865, 0.3102, 0.467], ["Zn", 0.9655, 0.7697, 0.9027], ["O", 0.8788, 0.8726, 0.4246], ["O", 0.296, 0.6217, 0.6213], ["Zn", 0.5642, 0.9189, 0.6139], ["O", 0.6751, 0.0427, 0.9708], ["O", 0.3254, 0.8088, 0.6807], ["O", 0.9666, 0.1922, 0.6862], ["O", 0.8788, 0.1702, 0.8298], ["Zn", 0.1803, 0.9836, 0.9084], ["Ti", 0.4182, 0.1982, 0.9053], ["O", 0.4732, 0.7712, 0.6097], ["Ti", 0.3912, 0.7057, 0.5632], ["O", 0.1639, 0.3928, 0.6668], ["O", 0.027, 0.2253, 0.5164], ["O", 0.7396, 0.296, 0.9023], ["O", 0.0445, 0.6175, 0.8306], ["O", 0.2287, 0.5601, 0.9612], ["Zn", 0.0858, 0.2298, 0.9046], ["Zn", 0.1041, 0.8455, 0.5733], ["Zn", 0.974, 0.2425, 0.7861], ["Zn", 0.8684, 0.628, 0.4859], ["O", 0.453, 0.2668, 0.6832], ["O", 0.9587, 0.4862, 0.4564], ["Ti", 0.516, 0.1747, 0.643], ["O", 0.2778, 0.0491, 0.5297], ["Zn", 0.1877, 0.6737, 0.9218], ["Zn", 0.401, 0.4949, 0.8688], ["O", 0.6098, 0.1287, 0.7481], ["Zn", 0.5027, 0.5848, 0.7333], ["O", 0.6688, 0.3669, 0.5363], ["O", 0.9151, 0.252, 0.6055], ["O", 0.8538, 0.8745, 0.9849], ["O", 0.4866, 0.3355, 0.8868], ["O", 0.6276, 0.4924, 0.7566], ["Ti", 0.1646, 0.8601, 0.6612], ["O", 0.1293, 0.1706, 0.5953], ["Zn", 0.8609, 0.8495, 0.6387], ["Zn", 0.4807, 0.9899, 0.9538], ["O", 0.7313, 0.7017, 0.4504], ["O", 0.4796, 0.7872, 0.5247], ["O", 0.7863, 0.4955, 0.8494], ["O", 0.5522, 0.0201, 0.6628], ["O", 0.3945, 0.1672, 0.6053], ["O", 0.256, 0.1692, 0.9034], ["Zn", 0.7196, 0.1411, 0.9252], ["Zn", 0.8225, 0.1606, 0.6489], ["O", 0.1121, 0.9632, 0.7008], ["O", 0.8122, 0.4837, 0.9603], ["Zn", 0.8892, 0.3946, 0.9199], ["Ti", 0.209, 0.0109, 0.7655], ["O", 0.2948, 0.9671, 0.9581], ["O", 0.0283, 0.7313, 0.9564], ["O", 0.634, 0.628, 0.9882], ["O", 0.0927, 0.363, 0.8007], ["Zn", 0.4457, 0.1746, 0.7345], ["O", 0.2745, 0.7816, 0.4564], ["O", 0.8048, 0.1292, 0.5508], ["O", 0.4775, 0.1877, 0.9591], ["O", 0.0344, 0.002, 0.461], ["O", 0.8047, 0.712, 0.9008], ["O", 0.9147, 0.8124, 0.7476], ["O", 0.6334, 0.1315, 0.4272], ["Zn", 0.1575, 0.1036, 0.4897], ["Zn", 0.173, 0.562, 0.66], ["Zn", 0.6797, 0.3748, 0.4785], ["O", 0.0409, 0.3967, 0.8856], ["Zn", 0.6998, 0.8369, 0.9275], ["O", 0.0244, 0.0623, 0.8912], ["O", 0.7588, 0.722, 0.8119], ["Ti", 0.7136, 0.5781, 0.6552], ["O", 0.6948, 0.5284, 0.6034], ["Zn", 0.2587, 0.717, 0.7328], ["O", 0.4802, 0.9746, 0.4598], ["Zn", 0.6336, 0.7614, 0.496], ["O", 0.2508, 0.1132, 0.8081], ["O", 0.1261, 0.6262, 0.4246], ["O", 0.4735, 0.9282, 0.8162], ["O", 0.6002, 0.8008, 0.8739], ["O", 0.8378, 0.04, 0.7561], ["Ti", 0.7236, 0.1612, 0.7867], ["O", 0.9908, 0.7367, 0.5067], ["O", 0.1323, 0.8176, 0.8876], ["O", 0.3695, 0.0048, 0.7422], ["O", 0.5401, 0.8234, 0.9589], ["O", 0.4641, 0.5574, 0.5553], ["Zn", 0.7493, 0.2825, 0.5787], ["O", 0.8326, 0.9936, 0.6762], ["Ti", 0.7026, 0.6557, 0.8588], ["O", 0.5582, 0.4805, 0.4592], ["O", 0.7634, 0.9899, 0.896], ["O", 0.8314, 0.6919, 0.6661], ["Ti", 0.2422, 0.2804, 0.7967], ["O", 0.9789, 0.265, 0.9528], ["Zn", 0.1585, 0.7377, 0.4947], ["O", 0.7238, 0.6191, 0.5231], ["O", 0.8914, 0.545, 0.7491], ["O", 0.5681, 0.6364, 0.6756], ["Ti", 0.8916, 0.0304, 0.8579], ["O", 0.7582, 0.4409, 0.6825], ["O", 0.9358, 0.8966, 0.827], ["Ti", 0.6289, 0.5229, 0.553], ["O", 0.8055, 0.2836, 0.4516], ["O", 0.7424, 0.9014, 0.5998], ["Ti", 0.9649, 0.0542, 0.7145], ["O", 0.7522, 0.8973, 0.5088], ["O", 0.2947, 0.3856, 0.8349], ["Ti", 0.9795, 0.1467, 0.5606], ["Ti", 0.5886, 0.9533, 0.8547], ["O", 0.1298, 0.1207, 0.9878], ["O", 0.01, 0.9815, 0.5511], ["O", 0.6443, 0.8717, 0.7491], ["Ti", 0.1315, 0.4779, 0.8477], ["O", 0.3483, 0.5622, 0.7021], ["O", 0.3657, 0.368, 0.4283], ["Zn", 0.93, 0.9017, 0.4993], ["Zn", 0.0942, 0.7944, 0.8271], ["Ti", 0.266, 0.0819, 0.5852], ["O", 0.2455, 0.5724, 0.8763], ["Zn", 0.317, 0.3815, 0.6957], ["Ti", 0.6579, 0.3793, 0.8614], ["O", 0.6697, 0.2249, 0.6279], ["O", 0.1866, 0.8548, 0.7813], ["Zn", 0.4324, 0.9627, 0.514], ["O", 0.5512, 0.0099, 0.559], ["Zn", 0.8885, 0.584, 0.8051], ["Ti", 0.7675, 0.4366, 0.7376], ["O", 0.3234, 0.2981, 0.7501], ["O", 0.8165, 0.2888, 0.7614], ["Ti", 0.4809, 0.8837, 0.7635]]}, "structure_after_r2scan": {"lattice_angstrom": [[10.88, 0.0, 0.0], [0.0, 10.88, 0.0], [0.0, 0.0, 33.023]], "sites_fractional": [["Si", 0.9854, 0.9703, 0.4112], ["Si", 0.2519, 0.2762, 0.4113], ["Si", 0.0162, 0.5306, 0.4116], ["Si", 0.233, 0.7317, 0.4102], ["Si", 0.5253, 0.0237, 0.4157], ["Si", 0.7365, 0.2258, 0.4093], ["Si", 0.4798, 0.4602, 0.4156], ["Si", 0.7706, 0.7699, 0.4067], ["Si", 0.1208, 0.3847, 0.3697], ["Si", 0.3707, 0.125, 0.3756], ["Si", 0.1278, 0.8713, 0.369], ["Si", 0.3827, 0.6189, 0.3751], ["Si", 0.6224, 0.3679, 0.3705], ["Si", 0.8821, 0.12, 0.3714], ["Si", 0.6225, 0.8815, 0.3714], ["Si", 0.8755, 0.6268, 0.3681], ["Si", 0.0004, 0.2513, 0.3299], ["Si", 0.2525, 0.0023, 0.3305], ["Si", 0.001, 0.7505, 0.3276], ["Si", 0.2538, 0.5051, 0.3297], ["Si", 0.495, 0.2448, 0.33], ["Si", 0.7512, 0.0002, 0.3292], ["Si", 0.4999, 0.7491, 0.3312], ["Si", 0.7472, 0.4971, 0.3298], ["Si", 0.125, 0.125, 0.2883], ["Si", 0.375, 0.375, 0.2883], ["Si", 0.125, 0.625, 0.2883], ["Si", 0.375, 0.875, 0.2883], ["Si", 0.625, 0.125, 0.2883], ["Si", 0.875, 0.375, 0.2883], ["Si", 0.625, 0.625, 0.2883], ["Si", 0.875, 0.875, 0.2883], ["Si", 0.0, 0.0, 0.2471], ["Si", 0.25, 0.25, 0.2471], ["Si", 0.0, 0.5, 0.2471], ["Si", 0.25, 0.75, 0.2471], ["Si", 0.5, 0.0, 0.2471], ["Si", 0.75, 0.25, 0.2471], ["Si", 0.5, 0.5, 0.2471], ["Si", 0.75, 0.75, 0.2471], ["Si", 0.125, 0.375, 0.2059], ["Si", 0.375, 0.125, 0.2059], ["Si", 0.125, 0.875, 0.2059], ["Si", 0.375, 0.625, 0.2059], ["Si", 0.625, 0.375, 0.2059], ["Si", 0.875, 0.125, 0.2059], ["Si", 0.625, 0.875, 0.2059], ["Si", 0.875, 0.625, 0.2059], ["Si", 0.0, 0.25, 0.1647], ["Si", 0.25, 0.0, 0.1647], ["Si", 0.0, 0.75, 0.1647], ["Si", 0.25, 0.5, 0.1647], ["Si", 0.5, 0.25, 0.1647], ["Si", 0.75, 0.0, 0.1647], ["Si", 0.5, 0.75, 0.1647], ["Si", 0.75, 0.5, 0.1647], ["Si", 0.125, 0.125, 0.1235], ["Si", 0.375, 0.375, 0.1235], ["Si", 0.125, 0.625, 0.1235], ["Si", 0.375, 0.875, 0.1235], ["Si", 0.625, 0.125, 0.1235], ["Si", 0.875, 0.375, 0.1235], ["Si", 0.625, 0.625, 0.1235], ["Si", 0.875, 0.875, 0.1235], ["Si", 0.9999, 0.0009, 0.0827], ["Si", 0.2452, 0.2523, 0.082], ["Si", 0.0019, 0.4982, 0.0809], ["Si", 0.2517, 0.7487, 0.0809], ["Si", 0.4988, 0.0004, 0.0829], ["Si", 0.7477, 0.2523, 0.0807], ["Si", 0.5026, 0.4999, 0.0808], ["Si", 0.7539, 0.7462, 0.0852], ["Si", 0.1272, 0.3779, 0.0372], ["Si", 0.3682, 0.1207, 0.0418], ["Si", 0.1212, 0.8731, 0.0408], ["Si", 0.3817, 0.6297, 0.0386], ["Si", 0.6263, 0.3751, 0.0363], ["Si", 0.8773, 0.1281, 0.0408], ["Si", 0.631, 0.8728, 0.0464], ["Si", 0.872, 0.6242, 0.042], ["Si", 0.0179, 0.2297, 0.9979], ["Si", 0.2208, 0.0184, 0.0002], ["Si", 0.9734, 0.7689, 0.0016], ["Si", 0.2794, 0.4847, 0.998], ["Si", 0.4691, 0.2638, 0.0014], ["Si", 0.7702, 0.9761, 0.0056], ["Si", 0.5342, 0.7417, 0.0009], ["Si", 0.7337, 0.529, 0.9972], ["O", 0.1574, 0.238, 0.4482], ["Zn", 0.9215, 0.6747, 0.7127], ["Ti", 0.7908, 0.8791, 0.78], ["O", 0.0936, 0.6826, 0.7001], ["Ti", 0.6979, 0.9735, 0.5503], ["O", 0.2141, 0.7289, 0.5439], ["O", 0.4776, 0.0558, 0.8915], ["O", 0.0654, 0.0991, 0.7526], ["Zn", 0.654, 0.9904, 0.7044], ["O", 0.2219, 0.926, 0.6115], ["O", 0.5513, 0.5518, 0.8641], ["O", 0.6333, 0.2758, 0.82], ["O", 0.3911, 0.7255, 0.7574], ["O", 0.6884, 0.0092, 0.8153], ["Ti", 0.372, 0.685, 0.6565], ["Zn", 0.0453, 0.2637, 0.6377], ["O", 0.3747, 0.3708, 0.9854], ["O", 0.007, 0.7965, 0.6184], ["Zn", 0.9808, 0.3107, 0.4657], ["Zn", 0.9431, 0.7587, 0.9098], ["O", 0.8759, 0.8698, 0.4229], ["O", 0.2256, 0.6635, 0.6289], ["Zn", 0.5448, 0.897, 0.6106], ["O", 0.6908, 0.0201, 0.9657], ["O", 0.3054, 0.8101, 0.6837], ["O", 0.9536, 0.1741, 0.6829], ["O", 0.8694, 0.1685, 0.8242], ["Zn", 0.1429, 0.9697, 0.9122], ["Ti", 0.4092, 0.2094, 0.907], ["O", 0.4424, 0.7557, 0.6067], ["Ti", 0.3764, 0.7012, 0.5568], ["O", 0.1491, 0.378, 0.6618], ["O", 0.0106, 0.2144, 0.5136], ["O", 0.7265, 0.2996, 0.901], ["O", 0.0246, 0.6154, 0.8262], ["O", 0.2427, 0.5481, 0.9565], ["Zn", 0.077, 0.2352, 0.906], ["Zn", 0.0537, 0.8001, 0.5621], ["Zn", 0.9636, 0.2338, 0.7783], ["Zn", 0.8574, 0.6269, 0.4854], ["O", 0.4335, 0.246, 0.6795], ["O", 0.9569, 0.4889, 0.4559], ["Ti", 0.4962, 0.1546, 0.6392], ["O", 0.2644, 0.0382, 0.5259], ["Zn", 0.1713, 0.664, 0.9231], ["Zn", 0.383, 0.5026, 0.8697], ["O", 0.5964, 0.1306, 0.7444], ["Zn", 0.4746, 0.5839, 0.7303], ["O", 0.6578, 0.3669, 0.5355], ["O", 0.8957, 0.2392, 0.6031], ["O", 0.8682, 0.8726, 0.9861], ["O", 0.475, 0.3424, 0.884], ["O", 0.5937, 0.4844, 0.7549], ["Ti", 0.1438, 0.8271, 0.6496], ["O", 0.1113, 0.1571, 0.5919], ["Zn", 0.8426, 0.8403, 0.6364], ["Zn", 0.4502, 0.9852, 0.9498], ["O", 0.7278, 0.698, 0.4475], ["O", 0.4661, 0.7789, 0.5192], ["O", 0.7684, 0.5053, 0.8504], ["O", 0.533, 0.0016, 0.6591], ["O", 0.375, 0.1477, 0.6016], ["O", 0.2503, 0.2052, 0.9066], ["Zn", 0.7063, 0.1481, 0.9269], ["Zn", 0.8045, 0.1519, 0.6471], ["O", 0.0686, 0.9333, 0.687], ["O", 0.8029, 0.4956, 0.9567], ["Zn", 0.8785, 0.3955, 0.9194], ["Ti", 0.2, 0.0176, 0.7726], ["O", 0.2689, 0.968, 0.9548], ["O", 0.0287, 0.7165, 0.959], ["O", 0.6286, 0.6336, 0.986], ["O", 0.077, 0.3576, 0.7977], ["Zn", 0.4303, 0.1706, 0.7332], ["O", 0.2682, 0.793, 0.453], ["O", 0.7855, 0.1181, 0.5483], ["O", 0.492, 0.1826, 0.9583], ["O", 0.0288, 0.9998, 0.4579], ["O", 0.78, 0.7266, 0.9029], ["O", 0.8924, 0.8167, 0.7459], ["O", 0.6298, 0.1309, 0.4254], ["Zn", 0.1467, 0.1037, 0.4874], ["Zn", 0.1466, 0.5465, 0.6681], ["Zn", 0.6715, 0.378, 0.4773], ["O", 0.0243, 0.3973, 0.8828], ["Zn", 0.6813, 0.8588, 0.9282], ["O", 0.0135, 0.0689, 0.8895], ["O", 0.7381, 0.7277, 0.8125], ["Ti", 0.6861, 0.5831, 0.6556], ["O", 0.672, 0.5389, 0.603], ["Zn", 0.2187, 0.7491, 0.7359], ["O", 0.4893, 0.961, 0.4575], ["Zn", 0.6204, 0.7576, 0.4905], ["O", 0.2349, 0.1258, 0.8128], ["O", 0.124, 0.6303, 0.4248], ["O", 0.456, 0.9227, 0.8146], ["O", 0.5812, 0.8121, 0.8745], ["O", 0.8227, 0.0386, 0.7536], ["Ti", 0.7092, 0.1628, 0.784], ["O", 0.9828, 0.7383, 0.5068], ["O", 0.1007, 0.81, 0.8883], ["O", 0.3491, 0.0045, 0.7437], ["O", 0.5181, 0.8267, 0.9593], ["O", 0.447, 0.5505, 0.5527], ["Zn", 0.7297, 0.2695, 0.5763], ["O", 0.8084, 0.9843, 0.6733], ["Ti", 0.6814, 0.665, 0.8604], ["O", 0.5518, 0.4848, 0.4576], ["O", 0.7391, 0.0077, 0.8896], ["O", 0.8104, 0.688, 0.6663], ["Ti", 0.2308, 0.2899, 0.7955], ["O", 0.9673, 0.2675, 0.953], ["Zn", 0.1506, 0.7337, 0.4887], ["O", 0.7096, 0.616, 0.5208], ["O", 0.856, 0.5469, 0.7492], ["O", 0.5453, 0.6509, 0.6756], ["Ti", 0.8778, 0.0376, 0.8562], ["O", 0.7265, 0.4421, 0.682], ["O", 0.9163, 0.9027, 0.825], ["Ti", 0.6143, 0.5222, 0.552], ["O", 0.7985, 0.287, 0.4506], ["O", 0.7222, 0.8821, 0.5964], ["Ti", 0.9503, 0.0319, 0.7097], ["O", 0.7401, 0.8907, 0.5054], ["O", 0.2809, 0.4049, 0.8301], ["Ti", 0.9617, 0.134, 0.5577], ["Ti", 0.57, 0.9615, 0.8534], ["O", 0.1179, 0.1199, 0.9861], ["O", 0.9919, 0.9716, 0.5474], ["O", 0.6217, 0.8697, 0.7476], ["Ti", 0.1131, 0.4813, 0.8453], ["O", 0.338, 0.5428, 0.6919], ["O", 0.3627, 0.3686, 0.4266], ["Zn", 0.9151, 0.9042, 0.4937], ["Zn", 0.0681, 0.7931, 0.8287], ["Ti", 0.2449, 0.0639, 0.5815], ["O", 0.2234, 0.5771, 0.8743], ["Zn", 0.3027, 0.3629, 0.6898], ["Ti", 0.6436, 0.3847, 0.861], ["O", 0.649, 0.2108, 0.625], ["O", 0.1666, 0.8571, 0.7838], ["Zn", 0.4175, 0.9561, 0.509], ["O", 0.5347, 0.9947, 0.5562], ["Zn", 0.8617, 0.585, 0.805], ["Ti", 0.7374, 0.4345, 0.7368], ["O", 0.3058, 0.2928, 0.7471], ["O", 0.8033, 0.2869, 0.7568], ["Ti", 0.4597, 0.8762, 0.7625]]}, "definitions": "The barrier for holes is the channel's valence edge less the insulator's, and that for electrons is the insulator's conduction edge less the channel's. By our own rule, the glass's valence edge passes over one filled level for every 20 anions, which in oxides usually puts it 0.2 to 0.7 eV under the highest, and with nitrogen can put it further. Its conduction edge passes over up to as many empty levels that are spread over fewer than ten atoms.", "run_times": ["r²SCAN and HSE06 on the channel's crystal in our DFT code (8 atoms): 26 s on 16 vCPUs (Intel Xeon).", "melt, quench and vibrations of the glass with PET-MAD, 6 runs (120 atoms): 2,623 to 2,769 s each on 4 vCPUs (AMD EPYC).", "r²SCAN relaxation of the glass in our DFT code, 6 runs (120 atoms): 228 to 1,535 s each on 16 vCPUs (AMD EPYC, Intel Xeon).", "levels of the glass in our DFT code, once with HSE06 and twice with dielectric-dependent PBE0, 6 runs (120 atoms): 412 to 1,030 s each on 16 vCPUs (AMD EPYC, Intel Xeon).", "melt and quench of the insulator on the channel with PET-MAD, 10 runs (236 atoms): 575 to 1,699 s each on 16 vCPUs (AMD EPYC, Intel Xeon).", "r²SCAN relaxation of the stack in our DFT code, 10 runs (236 atoms): 108 to 435 s each on 16 vCPUs (AMD EPYC, Intel Xeon)."]}